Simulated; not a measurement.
{"formula": "AuSn3As", "space_group": "C2/m", "property": "electric field gradients and quadrupole couplings", "method": {"name": "r²SCAN+rVV10", "program": "dft", "known_error": "These runs use's own PAW data, which differ from the ground state's."}, "notes": ["The gradients are for atoms at rest. Vzz is the tensor's principal value of largest size. A coupling is the size of eQVzz/h, for the isotope's tabulated quadrupole moment Q (Stone, IAEA, INDC(NDS)-0833, 2021). A site's number counts its element's sites in the structure's order.", "Spin–orbit coupling is left out, which can move the gradients at and beside Au and Sn. In our tests it moved some heavy elements' by next to nothing, and Bi's in Bi₂Se₃ by over half."], "caution": "Some of these results are doubtful; see the notes after them.", "values": {"sites": {"Au": {"Vzz_1e21_V_per_m2": -11.6, "asymmetry": 0.42, "Vzz_axis": "at 72° to its shortest bond (to Sn)", "isotope": "197Au", "quadrupole_coupling_size_MHz": 154, "highest_NQR_line_MHz": 79.0}, "Sn1": {"Vzz_1e21_V_per_m2": 7.7, "asymmetry": 0.7}, "Sn2": {"Vzz_1e21_V_per_m2": 9.5, "asymmetry": 0.95}, "Sn3": {"Vzz_1e21_V_per_m2": -10.3, "asymmetry": 0.83}, "As": {"Vzz_1e21_V_per_m2": 5.48, "asymmetry": 0.97, "isotope": "75As", "quadrupole_coupling_size_MHz": 41.2, "highest_NQR_line_MHz": 23.6}}}, "structure": {"cell": {"a": 17.735, "b": 4.035, "c": 8.647, "beta": 116.48}, "sites": [["Au", "4i", 0.135, 0, 0.3323], ["Sn", "4i", 0.0205, 0, 0.6801], ["Sn", "4i", 0.3034, 0, 0.4195], ["Sn", "4i", 0.4088, 0, 0.9005], ["As", "4i", 0.3702, 0, 0.1772]], "relaxed_in": "r²SCAN+rVV10", "starting_structure": "a calculated one from the Alexandria database"}, "ground_state": {"method": "r²SCAN+rVV10", "program": "dft", "energy_above_hull_meV_per_atom": 66, "magnetic_order": "none"}, "notes_on_the_results": {"notes": ["By Löwdin's projections in the DFT code, Au's d orbitals hold 9.54 electrons, and dxy + dx²−y² − (dxz + dyz)/2 − dz² is +0.01, with z along the axis of Vzz. These counts move charge from anions to cations, so they compare only between sites with like neighbours, and to about 0.03 electron. A positive imbalance makes Vzz more positive, but uneven p orbitals, which aren't counted, often outweigh it.", "The gradient at Au is less sure than the known error says. Those of linear gold(I) were 11 to 38% too small, and those of square-planar gold(III) up to 1.9 mm/s off, most of all where the measured one is near zero.", "At Sn1, Sn2, Sn3 and As, a coarser mesh of k-points may change the gradient by up to a quarter, or by 0.04 × 10²¹ V/m² where it is small.", "Where the asymmetry is near 1, Vzz's sign and axis say little."]}, "run_times": {"this_property": ["r²SCAN+rVV10 single point with electric field gradients (10 atoms, 1,600 k-points): 58 s on 16 vCPUs (Intel Xeon).", "r²SCAN+rVV10 single point with electric field gradients on a coarser k-mesh as a check (10 atoms, 768 k-points): 60 s on 16 vCPUs (Intel Xeon).", "r²SCAN+rVV10 single point (10 atoms, 384 k-points): 31 s on 16 vCPUs (AMD EPYC).", "Together these used 40 vCPU-minutes."]}}